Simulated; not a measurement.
{"formula": "Pd2Sn", "space_group": "Pnma", "property": "surface energy and work function", "of": {"face": "(0 0 1)", "termination": "Pd, with Sn at 0.42 Å beneath it as cut"}, "method": {"name": "r²SCAN on a slab", "program": "dft", "known_error": "In our r²SCAN tests, work functions were 0.2 eV too low on average and up to 0.7 (37 faces of 16 crystals), and five elements' mean surface energies within 21% of measurement; compounds' are untested."}, "notes": ["The surface stress is rough: in our test on one face of a metal, it went from 0.8 to 1.9 N/m with the mesh and the thickness.", "The cut breaks 24.3 Pd–Pd (2.96 to 3.08 Å) and 24.3 Pd–Sn (2.68 to 2.76 Å) bonds per nm², for the two new faces together.", "The slab is bare and stoichiometric. A learned potential (PET-OMat) chose its cut and starting positions, from which r²SCAN relaxed it. A reconstruction may have been missed, and no other thickness was tried.", "The values leave out spin–orbit coupling."], "values": {"surface_energy_J_per_m2": 1.31, "work_function_eV": 4.41, "tensile_surface_stress_averaged_over_directions_N_per_m": 3.0, "outer_atoms_move_out_from_slab_middle_A": {"Pd": -0.21}}, "structure": {"cell": {"a": 5.701, "b": 4.335, "c": 8.16}, "sites": [["Pd", "4c", 0.0479, 0.25, 0.2079], ["Pd", "4c", 0.1718, 0.25, 0.5603], ["Sn", "4c", 0.205, 0.25, 0.8881]], "relaxed_in": "r²SCAN", "starting_structure": "a calculated one from the Materials Project", "slab": {"atoms": 24, "thickness_A": 16.3, "surface_cell": {"a": 4.33, "b": 5.7, "gamma": 90.0}}}, "ground_state": {"method": "r²SCAN", "program": "dft", "energy_above_hull_meV_per_atom": 0, "magnetic_order": "none"}, "notes_on_the_results": {"notes": ["Another cut of this face gives 1.26 J/m²."]}, "run_times": {"this_property": ["The learned potential PET-OMat, first guess at the structure, which DFT may not use (12 atoms): 11 s on 4 vCPUs (AMD EPYC).", "The learned potential PET-OMat, screening and relaxations of candidate slabs, 3 runs (at most 112 atoms): from 32 s (1 face) to 3.5 min (14 faces) on 16 vCPUs, summing to 4.8 min.", "r²SCAN relaxation in a fixed cell, 5 runs (cell with vacuum): from 30 s (24 atoms, 45 k-points, 5 steps) to 61 s (36 atoms, 36 k-points, 5 steps) on 16 vCPUs (AMD EPYC), summing to 3.7 min.", "r²SCAN single point, 8 runs: from 18 s (12 atoms, 1,040 k-points) to 63 s (24 atoms, 130 k-points, cell with vacuum) on 16 vCPUs, summing to 5.0 min.", "Together these used 3.6 vCPU-hours.", "These runs were for 5 cuts of its faces together."]}}